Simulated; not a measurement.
{"step": "CH3C* → CH3* + C*", "face": "RuAl(110)", "about": "Part of a network of reactions for the thermal atomic layer deposition of RuAl on itself. The slab was cut from the crystal at rev-vdW-DF2's lattice (a = 2.993 Å), and is 6.3 Å thick, with its lowest 50% of atoms held and Al and Ru outermost. In rev-vdW-DF2 its surface energy is 42% above that of the lowest face that was tried, (100), at chemical potentials midway between those of the film's equilibria with its two neighbouring solids. In rev-vdW-DF2's tests of this slab with Cl, CO and an adatom, a finer k-mesh than the energies' moved an energy of adsorption by up to 0.007 eV (0.4%), a wider cell (where the site was the same) by 0.01 eV (0.6%), and more held layers by 0.05 eV (2.7%), where the percentages are of those energies' mean size. The clean slab has no moment in rev-vdW-DF2, but r²SCAN+rVV10 has a magnetic state that is 1 meV an atom lower, which isn't used.", "method": "Plane-wave PAW DFT in our DFT code. rev-vdW-DF2 made the structures and vibrations, from starts that learned potentials proposed, and r²SCAN+rVV10, optB88-vdW and RPBE are single points on those structures. optB88-vdW is close kin to rev-vdW-DF2, so their agreement shows little, and RPBE has no dispersion, so it binds large fragments too weakly. A star marks what is adsorbed. Each fragment is alone in its cell on a clean face, where a film that grows is crowded and rough. Energies are electronic, with no zero-point energy unless they say so. The slab is Al32Ru32, with its lowest 32 atoms held, in a cell of 1.01 nm² by 22.5 Å, with a dipole correction. Its k-mesh is 2×2 shifted for structures and 3×3 for energies, which are extrapolated from a Gaussian smearing of 0.2 eV. Each energy had a search for lower electronic states. rev-vdW-DF2's also tested for a magnet, and the other methods have spin only where it found one. Wavenumbers are with the slab held still, so by the reduced mass the stretch of a bond to one of its atoms is too low, by up to about half where that atom is much the lighter. Reactants and products are each at their lowest found, and apart, from runs that aren't among those timed here. Atoms count as bonded within 1.22 times the sum of their covalent radii plus 0.1 Å, and hollows of different stacking aren't told apart.", "search": "The learned potential PET-MAD began 18 scans and 40 guesses with the bonds half made, and refined the lowest, which it also tried at 24 other places. Another learned potential climbed from 32 copies of the lowest tops. DFT tried 3 of the lowest paths, and a lower one may exist. Moves between sites and conformers are taken to be faster than the step. One calculator jumped between all these structures, which is the likely cause of any warning on its trajectory's energy.", "known_errors": ["Against 15 barriers of small molecules on Ru, Rh, Ir and NiAl, derived from measurements (three are those of functionals that match molecular beams, one of them RPBE), the mean absolute error was 0.41 eV (46% of the mean size) in rev-vdW-DF2, 0.50 (55%) in r²SCAN+rVV10, 0.35 (39%) in optB88-vdW and 0.16 (18%) in RPBE. On average rev-vdW-DF2 put the 7 from the gas 0.56 eV (77%) too low, the 5 splittings on the surface 0.29 eV (31%) too low and the 3 recombinations 0.28 eV (22%) too high. In rev-vdW-DF2, 29 differences between them of over 0.2 eV (0.87 on average) were 58% off, and 86% had the right sign. So rev-vdW-DF2 missed our pass mark (0.2 eV and 25%, with differences under 50% off and 85% right in sign). RPBE met it. Trends between faces are barely tested. No measured case had a halogen, a precursor or a large ligand, or was on Mo or a silicide.", "A random 162 steps were searched again on PET-MAD alone, about three times as hard and from another seed. In rev-vdW-DF2 its top was over 0.1 eV lower (about 14% of a typical barrier) in 24, and that much higher in 11. Only 10 of the lower ones were converged saddles that lead to the products, and those were at most 0.5 eV lower.", "As a test of the program alone, VASP made r²SCAN+rVV10 single points on the same structures for 1099 steps of smaller fragments without spin. Its barriers differed from our DFT code's by a mean 0.004 eV (0.6% of their mean size), and by at most 0.03."], "outcome": "The top is a saddle that was converged on DFT's forces, with a negative curvature along its mode. DFT relaxations from its two sides gave the structures before and after it. Those could stop at 0.05 eV/Å, so either may be a shelf and no true minimum.", "top_above_the_reactants_eV": {"rev-vdW-DF2": 1.67, "r²SCAN+rVV10": 1.73, "optB88-vdW": 1.67, "RPBE": 1.75, "range": "0.08 eV, 5% of their mean size (0.06 eV without RPBE)"}, "reaction_energy_eV": {"rev-vdW-DF2": 0.54, "r²SCAN+rVV10": 0.44, "optB88-vdW": 0.61, "RPBE": 0.73, "range": "0.29 eV, 50% of their mean size (0.17 eV without RPBE)", "signs": "agree"}, "rates": {"about": "By transition-state theory, at kT/h over the highest in free energy of the top and the two sides, with no tunnelling, diffusion or count of equivalent paths. Where two fragments meet, a constant is per site, and is to be multiplied by both coverages. The adsorbate's atoms vibrate harmonically on a rigid slab, with imaginary modes and those under 50 cm⁻¹ raised to that, which understates the entropy of what is loosely bound.", "°C": [200, 300, 400], "forward": {"rev-vdW-DF2_zero_point_change_to_the_top_eV": -0.07, "rev-vdW-DF2_prefactor_over_the_top_at_300_°C_per_s": "3.6e+12", "log10_rate_constant_per_s": {"rev-vdW-DF2": [-4.5, -1.5, 0.7], "r²SCAN+rVV10": [-5.2, -2.0, 0.2], "optB88-vdW": [-4.6, -1.5, 0.6], "RPBE": [-5.4, -2.2, 0.0], "range": [0.9, 0.7, 0.7], "range_without_RPBE": [0.7, 0.5, 0.5]}}, "backward": {"rev-vdW-DF2_zero_point_change_to_the_top_eV": 0.04, "rev-vdW-DF2_prefactor_over_the_top_at_300_°C_per_s": "1.7e+13", "log10_rate_constant_per_s": {"rev-vdW-DF2": [0.7, 2.9, 4.5], "r²SCAN+rVV10": [-1.0, 1.5, 3.3], "optB88-vdW": [1.4, 3.5, 5.0], "RPBE": [1.9, 3.9, 5.3], "range": [2.9, 2.4, 2.0], "range_without_RPBE": [2.4, 2.0, 1.7]}}}, "in_rev-vdW-DF2": {"apart": {"CH3C*": "C to 2 Al and 2 Ru", "CH3*": "C to 1 Al and 2 Ru", "C*": "C to 2 Al and 2 Ru"}, "along_the_path": {"before": {"eV_against_the_top_on_the_structures_mesh": -1.68, "parting_C1–C2_Å": 1.5, "bonded": "C to 2 Al and 2 Ru"}, "top": {"eV_against_the_top_on_the_structures_mesh": 0.0, "parting_C1–C2_Å": 2.14, "bonded": "C to 1 Al and 2 Ru; C to 1 Ru"}, "after": {"eV_against_the_top_on_the_structures_mesh": -0.89, "parting_C1–C2_Å": 3.19, "bonded": "C to 1 Al and 2 Ru; C to 2 Ru; H to 1 Ru"}}, "at_the_top": {"bonds_to_the_slab_Å": {"C1–Ru(s)": [1.83, 1.87], "C1–Al(s)": [2.22], "C2–Ru(s)": [2.33]}, "own_bonds_Å": {"C2–H3": 1.1, "C2–H4": 1.09, "C2–H5": 1.09}, "bader_charge_e": -0.83, "bader_charges_e": {"C1": -0.78, "C2": -0.15, "H3": 0.04, "H4": 0.03, "H5": 0.03}, "work_function_eV": {"clean": 4.91, "with_it": 4.78}, "d_band_centre_of_the_bonded_atoms_when_clean_eV": -0.83, "largest_move_of_a_slab_atom_Å": 0.15, "wavenumbers_cm-1": "347i 85 95 186 331 447 588 714 786 1120 1376 1395 2933 3045 3097", "structure_Å": "C1 0.00 0.00 1.13; C2 -1.32 -1.06 2.44; H3 -2.06 -1.87 2.42; H4 -0.43 -1.37 3.00; H5 -1.75 -0.14 2.85; Al(s) 1.55 -1.14 0.01; Ru(s) 0.58 1.36 0.04; Ru(s) -1.14 -1.10 0.12"}}, "run_times": ["a search for a fragment's poses with the learned potential PET-MAD (69 atoms): 115 s on 16 vCPUs (AMD EPYC).", "a search for a step's saddles with the learned potential PET-MAD (69 atoms): 737 s on 16 vCPUs (Intel Xeon).", "rev-vdW-DF2 search for a saddle and its ends in our DFT code, with the learned potential PET-MAD choosing the steps, 2 runs (69 atoms): 268 to 1,548 s each on 16 vCPUs (AMD EPYC, Intel Xeon).", "rev-vdW-DF2 relaxation of a slab in our DFT code (64 atoms): 22 s on 16 vCPUs (AMD EPYC).", "rev-vdW-DF2 single point on a slab in our DFT code, with a search for lower electronic states, 3 runs (64 to 69 atoms): 40 to 566 s each on 16 vCPUs (Intel Xeon).", "r²SCAN+rVV10 single point on a slab in our DFT code, with a search for lower electronic states, 2 runs (64 to 69 atoms): 60 to 130 s each on 16 vCPUs (AMD EPYC, Intel Xeon).", "optB88-vdW single point on a slab in our DFT code, with a search for lower electronic states, 2 runs (64 to 69 atoms): 57 to 61 s each on 16 vCPUs (Intel Xeon).", "RPBE single point on a slab in our DFT code, with a search for lower electronic states, 2 runs (64 to 69 atoms): 22 to 34 s each on 16 vCPUs (AMD EPYC, Intel Xeon).", "searches for saddles and their ends with a learned potential, and not DFT (69 atoms): 28 s on one shared H100.", "rev-vdW-DF2 force constants of an adsorbate by finite differences in our DFT code (69 atoms): 513 s on 16 vCPUs (AMD EPYC)."]}